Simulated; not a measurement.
{"formula": "TmAgSe2", "space_group": "P2_12_12_1", "property": "point defect", "of": {"defect": "Se vacancy", "site": ["Se", "4a", 0.2271, 0.585, 0.7258]}, "method": {"name": "DD-RSH-CAM supercell at one k-point, with the atoms held where r²SCAN left them after a search in PBEsol, and corrected for its size", "program": "VASP 6.6.1, with our DFT code for the band gap and the permittivities, and pydefect 0.10.1 for the correction", "known_error": "Seven anion vacancies' levels were 0.2 eV from measured ones on average."}, "notes": ["VASP then ran DD-RSH-CAM on two of the defect's structures and on the perfect cell, with the atoms held. Those are the states that were stable in r²SCAN or might become so, and the hybrid hasn't tested any other charge. The valence-band top is the perfect cell's highest level, moved by r²SCAN's step from its k-point to the true top, and the gap of 2.3 eV is DD-RSH-CAM's by our DFT code. The 4f electrons of Tm are held in the core, so any band edge, level or trapping that they would bring is left out. DD-RSH-CAM's share of exact exchange falls from 100% at short range to 13% at long range, which is the inverse of the crystal's electronic permittivity, and is half way between at 0.4 Å.", "Only the nearest neighbours are listed, so longer bonds may be left out.", "The remaining notes are on the crystal's structure and ground state.", "Tm is calculated as trivalent, with its 4f electrons held in the core, so their moment and levels are left out. Its PAW file is pslibrary's, regenerated with an added f projector that was set by agreement with VASP.", "Tm's empty 4f level may really lie below the conduction band, and narrow the gap.", "r²SCAN puts Cu's and Ag's filled d levels too high, so such a compound's gap is typically 0.6 to 1.1 eV too narrow, and can close."], "caution": "Some of these results are doubtful; see the notes after them.", "values": {"host_band_gap_eV": 2.29, "stable_charges": [2, 0], "further_charges_may_be_stable": true, "transition_levels": [{"charges": "+2/0", "above_valence_band_eV": 1.03, "below_conduction_band_eV": 1.26}]}, "structure": {"cell": {"a": 4.169, "b": 6.803, "c": 13.614}, "sites": [["Ag", "4a", 0.0122, 0.208, 0.3761], ["Tm", "4a", 0.2275, 0.7098, 0.3715], ["Se", "4a", 0.2271, 0.585, 0.7258], ["Se", "4a", 0.2324, 0.9846, 0.5276]], "relaxed_in": "r²SCAN", "starting_structure": "a calculated one from the Materials Project"}, "ground_state": {"method": "r²SCAN", "program": "our DFT code", "energy_above_hull_meV_per_atom": 5, "magnetic_order_without_4f_moments": "none"}, "notes_on_the_results": {"notes": ["Charges from +2 to 0 were calculated, in a supercell of 64 atoms whose images lie 10.8 Å apart. There, at one mean-value k-point, away from Γ, VASP relaxed seven defect structures with PBEsol, and then, with r²SCAN, the best at each charge that the defect held. A relaxation stops, often at its first step in the second functional, once it is predicted to gain under 4 meV more in the first or 8 meV in the second, and that gain is counted. One that runs out of steps may have up to 50 meV left. The size correction (after Kumagai and Oba) uses a static permittivity of 14.7 to 17.6 by axis. Of two sites it is on the one that is lowest at a charge of +2, by 0.18 eV in PBEsol. Its other charges were started only there, and on another site its levels may differ.", "As the Fermi level rises through the gap, the defect's charge seems to go from +2 to 0. (+2/0) lies 1.03 eV above the valence-band top and 1.26 eV below the conduction-band bottom. It takes more than one electron at once (negative U), and there the charge +1 lies at most 1.03 eV higher (as 0 with a free hole). No negative state was found to be stable in the gap.", "Counting from the valence-band top, the study from r²SCAN's energies, in HSE06's gap of 2.1 eV, has (+2/0) at 0.58 eV. That puts (+2/0) 1.47 eV below HSE06's conduction-band bottom.", "At a charge of +2, one Ag atom nearby moves 1.5 Å away from the site, and then has 4 Se at 2.66 to 2.73 Å and 2 Ag at 2.90 to 3.07 Å, while one other Ag atom moves 0.9 Å away from the site. At a charge of 0, one Ag atom nearby moves 1.6 Å towards the site, and then has 2 Ag at 2.71 to 3.29 Å, 2 Se at 2.95 to 3.10 Å and 3 Tm at 3.10 to 3.35 Å, while one other Ag atom moves 1.3 Å towards the site.", "No run was made at a negative charge, since the search stops where PBEsol shows no level of the defect's own for more electrons, so such a state isn't ruled out.", "The study in r²SCAN has these doubts, which the hybrid hasn't tested. A separate search, for the crystal's doping limits, found this defect lower, with a formation energy at the valence-band top of 6.28 eV at a charge of −2, though perhaps on another site. So a stable charge or a level may be missing or wrong here.", "The remaining notes are on the crystal's structure and ground state.", "The crystal lies 5 meV per atom above another structure of this formula, one built by analogy with a form of TmAgTe₂, in space group P-42_1m."]}, "run_times": {"this_property": ["Our DFT code, r²SCAN DFPT permittivity and Born charges with their ground state (16 atoms, 48 k-points, 960-point k-mesh for the field's response in a reduced basis): 12 min on 16 vCPUs (Intel Xeon).", "Our DFT code, RPA@r²SCAN dielectric matrix at one q-point with its ground state (16 atoms, 2 k-points, 1,611 empty bands, 150 eV screening cutoff): 63 s on 16 vCPUs (Intel Xeon).", "Our DFT code, DD-RSH-CAM single point (16 atoms, 24 k-points): 4.7 min on 16 vCPUs (Intel Xeon).", "Our DFT code, DD-RSH-CAM's screened stand-in single point with band energies (16 atoms, 24 k-points, bands at 2 k-points): 4.2 min on 16 vCPUs (Intel Xeon).", "Our DFT code, r²SCAN single point (16 atoms, 24 k-points): 23 s on 4 vCPUs (AMD EPYC).", "Our DFT code, HSE06 single point with band energies (16 atoms, 24 k-points, bands at 2 k-points): 3.6 min on 16 vCPUs (AMD EPYC).", "Our DFT code, r²SCAN single point with band energies (16 atoms, 64 k-points, bands at 4 k-points): 29 s on 4 vCPUs (AMD EPYC).", "Our DFT code, r²SCAN DFPT Γ-point phonons, permittivity and Born charges with their ground state (16 atoms, 48 k-points, 960-point k-mesh for the field's response in a reduced basis): 4.7 min on one H100 GPU.", "pydefect, finite-size charge corrections, 7 runs: 2 to 3 s each on 4 vCPUs, summing to 16 s.", "Its runs, timed or not, include those on the perfect crystal, and the semilocal search for the defect's structures."]}}